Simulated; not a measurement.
{"formula": "Ba2Cu3F12", "space_group": "P-1", "property": "electronic permittivity and Born charges", "method": {"name": "HSE06 perturbation theory, with the ions held, on the structure from r²SCAN, in its magnetic order", "program": "dft", "known_error": "In our tests of HSE06 on 15 magnetic insulators, beside four in which it gave no value or didn't finish, the electronic permittivity was typically 6% from the measured one, and no crystal's mean error was much over 10%, except in two compounds of Eu, whose values were 20 and 51% too high."}, "notes": ["The indices and the reflectance, at normal incidence, hold well below the gap and above the vibrations, and the polarisability is by Clausius and Mossotti's relation. A single permittivity is a mean over directions, and the single index and the reflectance follow from the mean electronic permittivity. The principal indices are listed lowest first, and the birefringence is their spread.", "Tensors have x along a and y in the plane of a and b, and a Born tensor is that of the atom at its site's listed position, with a row for each direction of the field. An element's sites are numbered in the structure's order.", "The structure's stability wasn't tested in HSE06.", "The remaining notes are on the crystal's structure and ground state.", "r²SCAN can choose the wrong magnetic order, or give one to a crystal that really has none."], "caution": "Some of these results are doubtful; see the notes after them.", "values": {"electronic_permittivity": 15.1, "refractive_index": 3.89, "principal_refractive_indices": [1.679, 1.732, 6.288], "birefringence": 4.609, "reflectance_below_the_gap": 0.349, "electronic_polarisability_Å3_per_formula_unit": 43.9, "electronic_permittivity_tensor": [[21.5, 8.18, -16.3], [8.18, 6.52, -7.3], [-16.3, -7.3, 17.3]], "born_charges_e": [{"site": "Ba", "mean": 2.97, "tensor": [[3.46, -0.06, 0.17], [0.43, 2.9, 0.16], [-0.66, 0.13, 2.54]]}, {"site": "Cu1", "mean": -1.31, "tensor": [[-3.41, 4.25, 8.82], [-2.37, 4.16, 3.27], [5.24, -3.52, -4.68]]}, {"site": "Cu2", "mean": 2.96, "tensor": [[-1.66, 4.18, -3.9], [-1.86, 4.5, -1.91], [3.7, -4.02, 6.04]]}, {"site": "F1", "mean": -1.01, "tensor": [[-1.02, -0.14, -0.93], [-0.2, -1.64, -0.21], [-0.07, 0.07, -0.37]]}, {"site": "F2", "mean": -1.77, "tensor": [[-6.5, 2.85, -2.81], [-1.93, 0.32, -0.77], [4.03, -2.09, 0.86]]}, {"site": "F3", "mean": -5.39, "tensor": [[-0.01, -10.48, 10.77], [0.66, -5.67, 5.02], [-1.16, 9.62, -10.49]]}, {"site": "F4", "mean": 5.21, "tensor": [[9.46, 2.17, -7.63], [4.44, 0.1, -3.26], [-8.68, -1.75, 6.08]]}, {"site": "F5", "mean": -1.25, "tensor": [[-0.57, 2.49, 2.28], [0.16, -0.14, 0.73], [-0.33, -2.36, -3.05]]}, {"site": "F6", "mean": -1.06, "tensor": [[-1.45, -3.15, -2.36], [-0.51, -2.45, -1.41], [0.55, 2.15, 0.71]]}]}, "structure": {"cell": {"a": 5.268, "b": 6.831, "c": 7.389, "alpha": 64.28, "beta": 71.01, "gamma": 73.35}, "sites": [["Ba", "2i", 0.2093, 0.2943, 0.2581], ["Cu", "1a", 0, 0, 0], ["Cu", "2i", 0.44, 0.7227, 0.337], ["F", "2i", 0.0503, 0.7179, 1.0001], ["F", "2i", 0.1066, 0.8861, 0.2586], ["F", "2i", 0.254, 0.4637, 0.5418], ["F", "2i", 0.3771, 0.0311, 0.8401], ["F", "2i", 0.3206, 0.8453, 0.5389], ["F", "2i", 0.4686, 0.4074, 0.8554]], "relaxed_in": "r²SCAN", "starting_structure": "a guess, made by putting other elements into another crystal's structure, and relaxing or resizing it with learned potentials"}, "ground_state": {"method": "r²SCAN", "program": "dft", "energy_above_hull_meV_per_atom": 0, "magnetic_order": "antiferromagnetic"}, "notes_on_the_results": {"notes": ["Those differ slightly, which adds to the error of any difference between the runs, and can by itself fail a check.", "For one entry of the Born tensor of the site F3, PBEsol+U, on its own structure, gives −0.02 e and HSE06 gives 10.77 e. So large a difference is rare in our runs, and either calculation's Born charges may be far off, as may any figure that rests on them.", "The field's first k-mesh was too coarse, so HSE06's response is from a finer one.", "Where the gap without exact exchange is narrow or closed, as it is here, HSE06's electronic permittivity can be far off.", "In HSE06, a Born charge on F is over +5 e in one direction, as in very few of our runs. So the electrons may be near an instability, and these values far off.", "The remaining notes are on the crystal's structure and ground state.", "Without a U, the gap in r²SCAN of a compound with moments on an open d shell can be several times too narrow."]}, "run_times": {"this_property": ["HSE06 single point (34 atoms, 24 k-points, spin-polarised): 2.9 min on 16 vCPUs (Intel Xeon).", "HSE06 DFPT permittivity and Born charges with their ground state (34 atoms, 24 k-points, spin-polarised): 4.0 h on 32 vCPUs (Intel Xeon).", "PBEsol+U single point, 3 runs (34 atoms, spin-polarised): from 13 s (36 k-points) to 2.0 min (120 k-points) on 16 vCPUs, summing to 3.1 min.", "PBEsol+U search for the lowest filling of the orbitals (34 atoms, 8 k-points, spin-polarised, light settings): 5.3 min on 4 vCPUs (Intel Xeon).", "PBEsol+U single point with band energies, 3 runs (34 atoms, 120 k-points, spin-polarised): from 83 s (bands at 30 k-points) to 5.0 min (bands at 190 k-points) on 16 vCPUs (Intel Xeon), summing to 8.6 min.", "HSE06 DFPT permittivity and Born charges with their ground state (34 atoms, 80 k-points, further k-points of its own for the field's response, spin-polarised): 3.9 h on 32 vCPUs (Intel Xeon).", "Together these used 256 vCPU-hours."]}}